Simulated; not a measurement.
{"formula": "CsYCdTe3", "space_group": "Cmcm", "property": "spin–orbit splittings at the band edges", "method": {"name": "r²SCAN with spin–orbit coupling", "program": "dft", "known_error": "In our tests on 11 semiconductors with no atom heavier than tellurium, r²SCAN's split-off energies were typically 5% under the measured ones (in Carrier and Wei, arXiv:cond-mat/0403409), while its gaps are usually too narrow, and its spin splittings have had only one test against measurement (Sakano et al., arXiv:1205.3005)."}, "notes": ["The bands, and so the gap, were made self-consistent with spin–orbit coupling, with no atom moved.", "The crystal has an inversion, which with time reversal keeps every level twofold, so no band's spins are split.", "Coordinates of k are in the reciprocal axes of the conventional cell.", "The remaining notes are on the crystal's structure and ground state.", "The gap in r²SCAN+rVV10 is typically 20 to 30% too narrow, by our tests.", "With spin–orbit coupling a gap in r²SCAN+rVV10 is usually too narrow, so it needn't be nearer the real one than the gap without."], "caution": "Some of these results are doubtful; see the notes after them.", "structure": {"cell": {"a": 4.499, "b": 16.714, "c": 11.791}, "sites": [["Cs", "4c", 0, 0.2514, 0.25], ["Y", "4a", 0, 0, 0], ["Cd", "4c", 0, 0.5411, 0.25], ["Te", "4c", 0, 0.9358, 0.25], ["Te", "8f", 0, 0.3751, 0.5455]], "relaxed_in": "r²SCAN+rVV10", "starting_structure": "a calculated one, made by putting other elements into a structure from the Materials Project or the Crystallography Open Database and relaxing it with the learned potential PET-OMat"}, "values": {"r²SCAN_gap_without_the_coupling_eV": 1.89, "r²SCAN_gap_with_the_coupling_eV": 1.65, "valence_top_at": "Γ", "conduction_bottom_at": "zone-boundary point k = (0, 1, 0)", "valence_spin_splitting_meV": 0, "valence_spin_splitting_coefficient_α_eV_Å": 0, "conduction_spin_splitting_meV": 0, "conduction_spin_splitting_coefficient_α_eV_Å": 0}, "ground_state": {"method": "r²SCAN+rVV10", "program": "dft", "energy_above_hull_meV_per_atom": 0, "magnetic_order": "none"}, "notes_on_the_results": {"notes": ["Without the coupling, the valence edge at Γ has three levels within 287 meV. With it, the second pair of levels there lies 176 meV lower than the first, and the third 496 meV lower. The closest fit to one threefold level has a split-off energy of 349 meV. That doesn't count as a value, since without the coupling another level lies only 123 meV beyond them, and may be among those pairs.", "Without the coupling, the conduction edge isn't a threefold level that lies clear of the other bands, so it gets no split-off energy."]}, "run_times": {"this_property": ["r²SCAN single point, 2 runs (12 atoms): 21 s (24 k-points) and 32 s (120 k-points) on 4 vCPUs (Intel Xeon).", "r²SCAN single point with band energies (12 atoms, 24 k-points, bands at 48 k-points): 8 s on 16 vCPUs (AMD EPYC).", "r²SCAN single point with band energies (12 atoms, 24 k-points, bands at 8 k-points): 25 s on 4 vCPUs (Intel Xeon).", "r²SCAN+SOC single point with band energies (12 atoms, 24 k-points, with a search for the band edges over many further k-points): 16 s on 16 vCPUs (AMD EPYC).", "Together these used 12 vCPU-minutes."]}}